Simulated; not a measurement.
{"material": "monolayer PtS₂ on TiN(100)", "family": "contacts to monolayer semiconductors", "design": {"channel": "PtS2", "contact": "TiN", "face": null}, "system": "monolayer PtS₂ on TiN(100)", "channel": "PtS₂", "contact": "TiN", "contact_structure": "rock salt", "contact_face": "(100)", "method": "One unstrained sheet on a slab of the contact, relaxed in r²SCAN+rVV10 by our DFT code, with 0.1 eV of Gaussian smearing, from a structure that the learned potential PET-MAD had chosen and relaxed. The free sheet's HSE06 band edges, with spin–orbit shifts from r²SCAN in VASP, are placed by the electrostatic potential at the sheet's innermost atoms. The values are the cells' weighted mean.", "check_against_measurements": {"summary": "Against published spectra of 18 monolayers on clean conductors (such as those of Bruix et al.), hole barriers were 0.20 eV off (root mean square, and 0.64 at worst), and the change from one channel to another 0.13 eV off, while three monolayer transistors' electron barriers (Xing et al. and Liu et al.) were 0.16 to 0.63 eV under the calculated ones. The change from one contact to another is much less sure: in those spectra it was 0.23 eV off, no better than predicting no change (0.20), and in devices, mostly of thicker flakes that were calculated as one sheet, it was 0.34 eV off against 0.42, a gain that rests on one laboratory's series, with only 5 of 14 large calculated changes measured at half their size or more. One more measured contact gave no result, as its relaxation didn't settle. A later comparison, with one spectrum each of MoSSe, WSSe, PtTe₂, phosphorene, arsenene and PbI₂ (such as that of Sakano et al.), was worse: their hole barriers were 0.38 eV off (0.73 for phosphorene), and a change of channel 0.41 eV, against 0.73 for predicting none. Beyond those, only the dichalcogenides of Mo and W, PtSe₂, InSe and GaSe were compared. The other properties, the metallic compounds and most of the other contacts weren't.", "properties": {"electron barrier": {"bar": "missed, with an error of 0.23 eV in a change of contact in spectra, against 0.20 for predicting no change, though it met the bar in devices and, over all the spectra, for a change of channel", "least_change_taken_as_resolved": "0.45 eV"}, "hole barrier": {"bar": "missed, with an error of 0.23 eV in a change of contact in spectra, against 0.20 for predicting no change, though it met the bar in devices and, over all the spectra, for a change of channel", "least_change_taken_as_resolved": "0.45 eV"}}, "failed": {"a barrier's change between two contacts, against spectra": "an error in a change of 0.23 eV, against a bar of 0.40 and 0.20 for predicting no change, though it beat that against devices"}}, "limits": "This is an ideal, clean and static contact to an undoped sheet, unlike a metal that is evaporated straight onto one. The free sheet's edges are moved rigidly, which leaves out the contact's screening of the gap and the mixing of their states. Barriers read from transistors can be far lower. Only pure Fe, Co and Ni have spin, and no charge density wave is looked for, though a contact's free top layer can relax into one. The sheet can shift one thin slab's work function by up to about 0.3 eV.", "caution": "Some of these results are doubtful; see the notes after them.", "definitions": "The electron barrier is the sheet's conduction edge less the Fermi level, and the hole barrier the Fermi level less its valence edge. The spacing is between the two facing planes of atoms. The work of separation parts the two without letting either relax.", "free_sheet": {"structure": "1T", "lattice_A": [3.523, 3.523], "ionisation_energy_eV": 6.964, "electron_affinity_eV": 4.313}, "values": {"electron_barrier_eV": 0.649, "hole_barrier_eV": 2.002, "work_function_of_slab_underside_eV": 2.847, "vacuum_level_change_on_adding_sheet_eV": 2.073, "rigid_work_of_separation_J_per_m2": 1.364, "spacing_between_outer_planes_A": 2.571}, "cells": [{"contact_thickness": "5 planes", "contact_strains": [0.0214, -0.0172], "area_A2": 53.75, "weight": 0.5, "values": {"electron_barrier_eV": 0.645, "hole_barrier_eV": 2.006, "work_function_of_slab_underside_eV": 2.845, "vacuum_level_change_on_adding_sheet_eV": 2.07, "rigid_work_of_separation_J_per_m2": 1.387, "spacing_between_outer_planes_A": 2.563}, "largest_force_eV_per_A": 0.038, "structure_from_learned_potential": {"cell_A": [[0.0, 6.103, 0.0], [-8.808, -3.051, 0.0], [0.0, 0.0, 27.644]], "symbols": ["Pt", "S", "S", "Pt", "S", "S", "Pt", "S", "S", "Pt", "S", "S", "Pt", "S", "S", "Ti", "Ti", "Ti", "Ti", "Ti", "Ti", "N", "N", "N", "N", "N", "N", "Ti", "Ti", "Ti", "Ti", "Ti", "Ti", "N", "N", "N", "N", "N", "N", "Ti", "Ti", "Ti", "Ti", "Ti", "Ti", "N", "N", "N", "N", "N", "N", "Ti", "Ti", "Ti", "Ti", "Ti", "Ti", "N", "N", "N", "N", "N", "N", "Ti", "Ti", "Ti", "Ti", "Ti", "Ti", "N", "N", "N", "N", "N", "N"], "positions_A": [[-7.057, 5.077, 19.392], [-7.069, 7.128, 20.626], [-5.346, 6.098, 18.146], [-3.534, 5.07, 19.378], [-3.535, 7.102, 20.643], [-1.83, 6.128, 18.158], [-5.298, 8.122, 19.378], [-5.299, 10.152, 20.644], [-3.488, 9.15, 18.144], [-0.011, 5.072, 19.344], [-0.014, 7.085, 20.634], [1.801, 6.129, 18.159], [-1.776, 8.128, 19.39], [-1.766, 10.178, 20.625], [-0.013, 9.128, 18.136], [0.0, -0.003, 15.435], [-2.895, -0.0, 15.474], [-5.835, -0.0, 15.504], [-0.001, 3.046, 15.509], [-2.974, 3.051, 15.505], [-5.913, 3.051, 15.472], [-7.341, -1.515, 15.521], [-1.464, 1.536, 15.522], [-4.404, 1.526, 15.529], [-7.342, 1.516, 15.524], [-1.464, 4.567, 15.524], [-4.402, 4.577, 15.529], [-7.34, 1.526, 13.416], [-1.468, 4.577, 13.416], [-4.404, -1.526, 13.416], [-7.34, -1.526, 13.416], [-1.468, 1.526, 13.416], [-4.404, 1.526, 13.416], [-5.872, 3.051, 13.424], [-8.808, -3.051, 13.424], [-2.936, 0.0, 13.424], [-5.872, 0.0, 13.424], [-8.808, 0.0, 13.424], [-2.936, 3.051, 13.424], [-5.872, 0.0, 11.295], [-8.808, 0.0, 11.295], [-2.936, 3.051, 11.295], [-5.872, 3.051, 11.295], [-8.808, 3.051, 11.295], [-2.936, 0.0, 11.295], [-4.404, 1.526, 11.294], [-7.34, 1.526, 11.294], [-1.468, 4.577, 11.294], [-4.404, -1.526, 11.294], [-7.34, -1.526, 11.294], [-1.468, 1.526, 11.294], [-4.404, -1.526, 9.184], [-7.34, -1.526, 9.184], [-1.468, 1.526, 9.184], [-4.404, 1.526, 9.184], [-7.34, 1.526, 9.184], [-1.468, 4.577, 9.184], [-2.936, 0.0, 9.172], [-5.872, 0.0, 9.172], [0.0, 3.051, 9.172], [-2.936, 3.051, 9.172], [-5.872, 3.051, 9.172], [0.0, 0.0, 9.172], [-2.936, 3.051, 7.182], [-5.872, 3.051, 7.182], [0.0, 0.0, 7.182], [-2.936, 0.0, 7.182], [-5.872, 0.0, 7.182], [0.0, 3.051, 7.182], [-1.468, 4.577, 7.0], [-4.404, -1.526, 7.0], [-7.34, -1.526, 7.0], [-1.468, 1.526, 7.0], [-4.404, 1.526, 7.0], [-7.34, 1.526, 7.0]]}, "structure_after_dft": {"cell_A": [[0.0, 6.103, 0.0], [-8.808, -3.051, 0.0], [0.0, 0.0, 27.644]], "symbols": ["Pt", "S", "S", "Pt", "S", "S", "Pt", "S", "S", "Pt", "S", "S", "Pt", "S", "S", "Ti", "Ti", "Ti", "Ti", "Ti", "Ti", "N", "N", "N", "N", "N", "N", "Ti", "Ti", "Ti", "Ti", "Ti", "Ti", "N", "N", "N", "N", "N", "N", "Ti", "Ti", "Ti", "Ti", "Ti", "Ti", "N", "N", "N", "N", "N", "N", "Ti", "Ti", "Ti", "Ti", "Ti", "Ti", "N", "N", "N", "N", "N", "N", "Ti", "Ti", "Ti", "Ti", "Ti", "Ti", "N", "N", "N", "N", "N", "N"], "positions_A": [[-7.036, 5.021, 19.345], [-7.051, 7.065, 20.588], [-5.33, 6.048, 18.09], [-3.521, 5.013, 19.342], [-3.525, 7.04, 20.614], [-1.851, 6.089, 18.059], [-5.276, 8.066, 19.343], [-5.274, 10.093, 20.614], [-3.465, 9.098, 18.089], [0.005, 5.002, 19.278], [0.007, 6.994, 20.574], [1.871, 6.089, 18.056], [-1.759, 8.072, 19.346], [-1.754, 10.115, 20.59], [0.005, 9.068, 18.081], [-0.0, -0.004, 15.452], [-2.871, -0.0, 15.51], [-5.82, -0.004, 15.528], [-0.0, 3.041, 15.521], [-2.988, 3.045, 15.528], [-5.937, 3.05, 15.513], [-7.342, -1.509, 15.511], [-1.467, 1.543, 15.511], [-4.413, 1.533, 15.519], [-7.348, 1.52, 15.514], [-1.463, 4.57, 15.515], [-4.397, 4.584, 15.518], [-7.34, 1.526, 13.441], [-1.468, 4.577, 13.441], [-4.404, -1.526, 13.441], [-7.34, -1.526, 13.441], [-1.468, 1.526, 13.441], [-4.404, 1.526, 13.441], [-5.872, 3.051, 13.436], [-8.808, -3.051, 13.436], [-2.936, 0.0, 13.436], [-5.872, 0.0, 13.436], [-8.808, 0.0, 13.436], [-2.936, 3.051, 13.436], [-5.872, 0.0, 11.303], [-8.808, 0.0, 11.303], [-2.936, 3.051, 11.303], [-5.872, 3.051, 11.303], [-8.808, 3.051, 11.303], [-2.936, 0.0, 11.303], [-4.404, 1.526, 11.318], [-7.34, 1.526, 11.318], [-1.468, 4.577, 11.318], [-4.404, -1.526, 11.318], [-7.34, -1.526, 11.318], [-1.468, 1.526, 11.318], [-4.404, -1.526, 9.208], [-7.34, -1.526, 9.208], [-1.468, 1.526, 9.208], [-4.404, 1.526, 9.208], [-7.34, 1.526, 9.208], [-1.468, 4.577, 9.208], [-2.936, 0.0, 9.196], [-5.872, 0.0, 9.196], [0.0, 3.051, 9.196], [-2.936, 3.051, 9.196], [-5.872, 3.051, 9.196], [0.0, 0.0, 9.196], [-2.936, 3.051, 7.204], [-5.872, 3.051, 7.204], [0.0, 0.0, 7.204], [-2.936, 0.0, 7.204], [-5.872, 0.0, 7.204], [0.0, 3.051, 7.204], [-1.468, 4.577, 7.039], [-4.404, -1.526, 7.039], [-7.34, -1.526, 7.039], [-1.468, 1.526, 7.039], [-4.404, 1.526, 7.039], [-7.34, 1.526, 7.039]]}}, {"contact_thickness": "6 planes", "contact_strains": [0.0214, -0.0172], "area_A2": 53.75, "weight": 0.5, "values": {"electron_barrier_eV": 0.652, "hole_barrier_eV": 1.998, "work_function_of_slab_underside_eV": 2.849, "vacuum_level_change_on_adding_sheet_eV": 2.075, "rigid_work_of_separation_J_per_m2": 1.342, "spacing_between_outer_planes_A": 2.579}, "largest_force_eV_per_A": 0.033, "structure_from_learned_potential": {"cell_A": [[0.0, 6.103, 0.0], [-8.808, -3.051, 0.0], [0.0, 0.0, 29.773]], "symbols": ["Pt", "S", "S", "Pt", "S", "S", "Pt", "S", "S", "Pt", "S", "S", "Pt", "S", "S", "Ti", "Ti", "Ti", "Ti", "Ti", "Ti", "N", "N", "N", "N", "N", "N", "Ti", "Ti", "Ti", "Ti", "Ti", "Ti", "N", "N", "N", "N", "N", "N", "Ti", "Ti", "Ti", "Ti", "Ti", "Ti", "N", "N", "N", "N", "N", "N", "Ti", "Ti", "Ti", "Ti", "Ti", "Ti", "N", "N", "N", "N", "N", "N", "Ti", "Ti", "Ti", "Ti", "Ti", "Ti", "N", "N", "N", "N", "N", "N", "Ti", "Ti", "Ti", "Ti", "Ti", "Ti", "N", "N", "N", "N", "N", "N"], "positions_A": [[-13.483, 2.027, 21.522], [-13.473, 4.079, 22.755], [-11.724, 3.026, 20.264], [-9.955, 2.026, 21.518], [-9.967, 4.076, 22.753], [-8.246, 3.049, 20.274], [-11.718, 5.072, 21.474], [-11.719, 7.086, 22.764], [-9.902, 6.127, 20.284], [-6.432, 2.02, 21.506], [-6.434, 4.05, 22.773], [-4.724, 3.079, 20.29], [-8.197, 5.071, 21.507], [-8.198, 7.103, 22.771], [-6.389, 6.098, 20.274], [0.039, 0.0, 17.626], [-2.934, -0.004, 17.632], [-5.908, -0.0, 17.628], [-0.042, 3.051, 17.599], [-2.939, 3.048, 17.56], [-5.833, 3.051, 17.593], [-7.339, -1.524, 17.657], [-1.47, 1.517, 17.653], [-4.4, 1.516, 17.653], [-7.337, 1.525, 17.657], [-1.469, 4.587, 17.649], [-4.399, 4.588, 17.649], [-7.34, 1.526, 15.536], [-1.468, 4.577, 15.536], [-4.404, -1.526, 15.536], [-7.34, -1.526, 15.536], [-1.468, 1.526, 15.536], [-4.404, 1.526, 15.536], [-5.872, 3.051, 15.556], [-8.808, -3.051, 15.556], [-2.936, 0.0, 15.556], [-5.872, 0.0, 15.556], [-8.808, 0.0, 15.556], [-2.936, 3.051, 15.556], [-5.872, 0.0, 13.451], [-8.808, 0.0, 13.451], [-2.936, 3.051, 13.451], [-5.872, 3.051, 13.451], [-8.808, 3.051, 13.451], [-2.936, 0.0, 13.451], [-4.404, 1.526, 13.396], [-7.34, 1.526, 13.396], [-1.468, 4.577, 13.396], [-4.404, -1.526, 13.396], [-7.34, -1.526, 13.396], [-1.468, 1.526, 13.396], [-4.404, -1.526, 11.27], [-7.34, -1.526, 11.27], [-1.468, 1.526, 11.27], [-4.404, 1.526, 11.27], [-7.34, 1.526, 11.27], [-1.468, 4.577, 11.27], [-2.936, 0.0, 11.316], [-5.872, 0.0, 11.316], [0.0, 3.051, 11.316], [-2.936, 3.051, 11.316], [-5.872, 3.051, 11.316], [0.0, 0.0, 11.316], [-2.936, 3.051, 9.188], [-5.872, 3.051, 9.188], [0.0, 0.0, 9.188], [-2.936, 0.0, 9.188], [-5.872, 0.0, 9.188], [0.0, 3.051, 9.188], [-1.468, 4.577, 9.168], [-4.404, -1.526, 9.168], [-7.34, -1.526, 9.168], [-1.468, 1.526, 9.168], [-4.404, 1.526, 9.168], [-7.34, 1.526, 9.168], [-1.468, 1.526, 7.183], [-4.404, 1.526, 7.183], [-7.34, 1.526, 7.183], [-1.468, 4.577, 7.183], [-4.404, -1.526, 7.183], [-7.34, -1.526, 7.183], [0.0, 3.051, 7.0], [-2.936, 3.051, 7.0], [-5.872, 3.051, 7.0], [0.0, 0.0, 7.0], [-2.936, 0.0, 7.0], [-5.872, 0.0, 7.0]]}, "structure_after_dft": {"cell_A": [[0.0, 6.103, 0.0], [-8.808, -3.051, 0.0], [0.0, 0.0, 29.773]], "symbols": ["Pt", "S", "S", "Pt", "S", "S", "Pt", "S", "S", "Pt", "S", "S", "Pt", "S", "S", "Ti", "Ti", "Ti", "Ti", "Ti", "Ti", "N", "N", "N", "N", "N", "N", "Ti", "Ti", "Ti", "Ti", "Ti", "Ti", "N", "N", "N", "N", "N", "N", "Ti", "Ti", "Ti", "Ti", "Ti", "Ti", "N", "N", "N", "N", "N", "N", "Ti", "Ti", "Ti", "Ti", "Ti", "Ti", "N", "N", "N", "N", "N", "N", "Ti", "Ti", "Ti", "Ti", "Ti", "Ti", "N", "N", "N", "N", "N", "N", "Ti", "Ti", "Ti", "Ti", "Ti", "Ti", "N", "N", "N", "N", "N", "N"], "positions_A": [[-13.475, 1.981, 21.456], [-13.467, 4.014, 22.71], [-11.713, 2.972, 20.19], [-9.945, 1.98, 21.453], [-9.964, 4.016, 22.705], [-8.241, 3.007, 20.196], [-11.715, 5.01, 21.398], [-11.709, 7.015, 22.687], [-9.852, 6.093, 20.175], [-6.425, 1.971, 21.452], [-6.438, 4.002, 22.721], [-4.748, 3.046, 20.176], [-8.187, 5.025, 21.455], [-8.179, 7.06, 22.721], [-6.375, 6.053, 20.199], [0.049, -0.002, 17.62], [-2.933, -0.01, 17.615], [-5.916, -0.004, 17.62], [-0.056, 3.056, 17.604], [-2.939, 3.049, 17.55], [-5.817, 3.054, 17.598], [-7.346, -1.519, 17.619], [-1.474, 1.518, 17.614], [-4.398, 1.517, 17.614], [-7.334, 1.53, 17.619], [-1.47, 4.593, 17.611], [-4.402, 4.594, 17.608], [-7.34, 1.526, 15.529], [-1.468, 4.577, 15.529], [-4.404, -1.526, 15.529], [-7.34, -1.526, 15.529], [-1.468, 1.526, 15.529], [-4.404, 1.526, 15.529], [-5.872, 3.051, 15.556], [-8.808, -3.051, 15.556], [-2.936, 0.0, 15.556], [-5.872, 0.0, 15.556], [-8.808, 0.0, 15.556], [-2.936, 3.051, 15.556], [-5.872, 0.0, 13.443], [-8.808, 0.0, 13.443], [-2.936, 3.051, 13.443], [-5.872, 3.051, 13.443], [-8.808, 3.051, 13.443], [-2.936, 0.0, 13.443], [-4.404, 1.526, 13.404], [-7.34, 1.526, 13.404], [-1.468, 4.577, 13.404], [-4.404, -1.526, 13.404], [-7.34, -1.526, 13.404], [-1.468, 1.526, 13.404], [-4.404, -1.526, 11.292], [-7.34, -1.526, 11.292], [-1.468, 1.526, 11.292], [-4.404, 1.526, 11.292], [-7.34, 1.526, 11.292], [-1.468, 4.577, 11.292], [-2.936, 0.0, 11.336], [-5.872, 0.0, 11.336], [0.0, 3.051, 11.336], [-2.936, 3.051, 11.336], [-5.872, 3.051, 11.336], [0.0, 0.0, 11.336], [-2.936, 3.051, 9.228], [-5.872, 3.051, 9.228], [0.0, 0.0, 9.228], [-2.936, 0.0, 9.228], [-5.872, 0.0, 9.228], [0.0, 3.051, 9.228], [-1.468, 4.577, 9.19], [-4.404, -1.526, 9.19], [-7.34, -1.526, 9.19], [-1.468, 1.526, 9.19], [-4.404, 1.526, 9.19], [-7.34, 1.526, 9.19], [-1.468, 1.526, 7.216], [-4.404, 1.526, 7.216], [-7.34, 1.526, 7.216], [-1.468, 4.577, 7.216], [-4.404, -1.526, 7.216], [-7.34, -1.526, 7.216], [0.0, 3.051, 7.05], [-2.936, 3.051, 7.05], [-5.872, 3.051, 7.05], [0.0, 0.0, 7.05], [-2.936, 0.0, 7.05], [-5.872, 0.0, 7.05]]}}], "notes_on_the_results": {"notes": ["the sheet is chemically bound, by over 1 J/m², so mixed states may lie in its gap, and the barriers only say where the free sheet's edges would lie"]}, "run_times": ["starting structure from the learned potential PET-MAD, 2 runs (75 to 87 atoms): 49 to 73 s each on 16 vCPUs (AMD EPYC).", "r²SCAN+rVV10 relaxation in our DFT code, 2 runs (75 to 87 atoms): 441 to 639 s each on 16 vCPUs (Intel Xeon).", "r²SCAN+rVV10 single point in our DFT code, 2 runs (75 to 87 atoms): 104 to 127 s each on 60 vCPUs (Intel Xeon).", "r²SCAN+rVV10 single points on the whole and its two parts in our DFT code, 2 runs (75 to 87 atoms): 99 to 185 s each on 16 vCPUs (AMD EPYC)."]}